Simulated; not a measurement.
{"formula": "Sc6C2PSe3", "space_group": "C2/m", "property": "relaxed structure and formation energy", "method": {"name": "r²SCAN", "program": "our DFT code", "known_error": "On compounds other than oxides and halides in our tests, it missed measured formation enthalpies by 0.06 eV per atom and volumes by 1.6% on average. Its competing phases and elements may have used any of our builds. Put on one zero, their energies agreed within 0.13 meV per atom in nine of ten, but about one magnetic run in fifty ended in another state."}, "notes": ["A learned potential took the relaxation's first steps, and DFT finished it. No distortion of lower symmetry was looked for, except any that an order of spins or orbitals brings, so the crystal may be unstable against one.", "The hull is built from a list of measured and predicted phases of these elements, in the same method. Most of those were relaxed by a learned potential and then loosely by DFT, which in a few left the potential's cell as it was.", "In our tests the cohesive energies of 22 transition metals missed by 0.4 eV per atom on average, and a compound carries its elements' errors in proportion.", "The states at the Fermi level are averaged over about 0.1 eV.", "A label such as Sc1 counts that element's sites, in the structure's order.", "Our list of phases has no other structure of this formula, so none was compared."], "values": {"formation_energy_eV_per_atom": -1.528, "energy_above_hull_meV_per_atom": 16, "cohesive_energy_eV_per_atom": 5.73, "band_gap_eV": 0.0, "states_at_fermi_level_per_eV_per_atom": 0.2, "unenhanced_sommerfeld_coefficient_mJ_per_K2_per_mol_of_atoms": 0.48, "density_g_per_cm3": 4.46, "volume_Å3_per_atom": 17.44, "magnetic_order": "none", "dimensions_of_bonding": 3, "is_polar": false, "nearest_neighbours_Å": {"Sc–C": 2.32, "Sc–P": 2.56, "Sc–Se": 2.66}, "neighbours": {"Sc1": "2 C at 2.39 Å (98° apart), 1 P at 2.63 Å, 3 Se (1 at 2.66 and 2 at 2.82 Å) and 7 Sc at 3.17 to 3.60 Å [ScC₂PSe₃ octahedron, angles 79 to 98°]", "Sc2": "3 C (1 at 2.34 and 2 at 2.41 Å), 3 Se (2 at 2.80 and 1 at 2.82 Å) and 9 Sc at 3.17 to 3.60 Å [ScC₃Se₃ octahedron, angles 79 to 97°]", "Sc3": "1 C at 2.32 Å, 2 P at 2.56 Å, 3 Se (2 at 2.67 and 1 at 2.86 Å) and 7 Sc at 3.31 to 3.65 Å [ScCP₂Se₃ octahedron, angles 81 to 97°]", "C": "6 Sc at 2.32 to 2.41 Å", "P": "6 Sc (4 at 2.56 and 2 at 2.63 Å)", "Se1": "6 Sc (4 at 2.67 and 2 at 2.82 Å)", "Se2": "6 Sc at 2.66 to 2.86 Å"}, "lowest_mixture_of_other_formulas": [{"formula": "Sc2CSe", "space_group": "P6_3/mmc", "share_of_atoms": 0.667, "formation_energy_eV_per_atom": -1.387, "structure_is_from": "OQMD"}, {"formula": "Sc2PSe", "space_group": "P6_3/mmc", "share_of_atoms": 0.333, "formation_energy_eV_per_atom": -1.861, "structure_is_by_analogy": true}], "energy_above_that_mixture_meV_per_atom": 16}, "structure": {"cell": {"a": 16.133, "b": 3.6, "c": 7.47, "beta": 105.3}, "sites": [["Sc", "4i", 0.1686, 0, 0.1264], ["Sc", "4i", 0.1801, 0, 0.557], ["Sc", "4i", 0.479, 0, 0.7476], ["C", "4i", 0.33, 0, 0.6618], ["P", "2a", 0, 0, 0], ["Se", "2c", 0, 0, 0.5], ["Se", "4i", 0.3375, 0, 0.1677]], "relaxed_in": "r²SCAN", "before_relaxation": {"source": "a calculated one from the Alexandria database", "space_group": "C2/m", "cell": {"a": 16.176, "b": 3.606, "c": 7.496, "beta": 105.39}, "sites": [["Sc", "4i", 0.1688, 0, 0.127], ["Sc", "4i", 0.1802, 0, 0.5569], ["Sc", "4i", 0.4786, 0, 0.7478], ["C", "4i", 0.3299, 0, 0.6618], ["P", "2a", 0, 0, 0], ["Se", "2c", 0, 0, 0.5], ["Se", "4i", 0.338, 0, 0.1676]]}}, "repeats": [{"of": "relaxation and ground state", "report": ["VASP relaxed Sc₆C₂PSe₃ again in r²SCAN, from our DFT code's structure but with its own starting spins, with VASP's own PAW files and energies of the elements. Our DFT code's values are in brackets.", "It has space group C2/m, with a = 16.136 Å (16.133 Å), b = 3.601 Å (3.600 Å), c = 7.467 Å (7.470 Å), β = 105.32° (105.30°), and no atom shifted by more than 0.003 Å within the cell.", "Formation energy: −1.525 eV per atom (−1.528).", "Volume: 17.44 Å³ per atom (17.44).", "Gap: 0.00 eV (0.00)."], "run_times": {"this_calculation": ["The learned potential PET-OMat, finite-difference Hessian to precondition DFT's relaxation, 2 runs (12 atoms): 8 to 9 s each on 4 vCPUs (AMD EPYC)."]}}], "notes_on_the_results": {"notes": ["Through its 2 C, 1 P and 3 Se, Sc1 shares edges with 12 Sc, and corners with 6 Sc (Sc–C/P/Se–Sc 172 to 180°). Through its 3 C and 3 Se, Sc2 shares edges with 12 Sc, and corners with 6 Sc (Sc–C/Se–Sc 172 to 180°). Through its 1 C, 2 P and 3 Se, Sc3 shares edges with 12 Sc, and corners with 6 Sc (Sc–C/P/Se–Sc 174 to 180°).", "The formation energy is relative to hcp Sc (ferromagnetic in r²SCAN, unlike the real metal; the moments lower that metal by about 40 meV per Sc atom), graphite, black P (measured enthalpies usually start from red P or else from white P, which lies higher) and trigonal Se.", "No lower state came from starting with parallel spins."]}, "run_times": {"relaxation_and_ground_state": ["The learned potential PET-MAD, first guess at the structure, which DFT may not use (12 atoms): 14 s on 4 vCPUs (AMD EPYC).", "Our DFT code, r²SCAN single point, 2 runs (12 atoms): 12 s (160 k-points, light settings) and 18 s (60 k-points, spin-polarised) on 4 vCPUs (AMD EPYC).", "Our DFT code, r²SCAN single point, 3 runs (12 atoms): from 9 s (160 k-points, spin-polarised, light settings) to 18 s (450 k-points) on 16 vCPUs (AMD EPYC), summing to 36 s.", "Our DFT code, r²SCAN relaxation (12 atoms, 192 k-points, 5 steps): 13 s on 16 vCPUs (AMD EPYC).", "Our DFT code, r²SCAN single point with band energies (12 atoms, 240 k-points, bands at 282 k-points): 17 s on 16 vCPUs (AMD EPYC).", "Together these used 21 vCPU-minutes."]}}